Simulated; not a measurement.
{"formula": "MgZrAg2", "space_group": "Fm-3m", "property": "optical response and colour of a metal", "method": {"name": "r²SCAN", "program": "dft", "known_error": "In our tests on 21 metals, its reflectance near 633 nm missed the measured one by 4 percentage points in the median, but by 19 to 28 in copper, TiN and AuAl₂, and in an earlier test by 38 in VN."}, "notes": ["The spectrum is that of independent particles, without local fields or spin–orbit coupling. The free electrons' damping isn't calculated, but taken as 0.1 eV. The transitions between bands are smeared by 0.1 eV, and their lifetimes, which would smooth peaks and dips, are left out.", "A reflectance is a flat surface's at normal incidence, and the colour is that of its mirror reflection in daylight. They and ε are means over polarisations. The film is free-standing and has that mean ε, and the sunlight is AM1.5G. The sphere is far smaller than the wavelength, and a value for a range is a mean over photon energy. The dip is the lowest clear local minimum from 390 to 750 nm, and its place is only rough.", "r²SCAN puts the filled d bands of Ag too high, so any transitions from them begin too low, in a true metal by some tenths of an eV.", "The lowest plasmon is taken as the first energy at which ε₁ rises through zero with an ε₂ under 2, or under 5 if that zero is sharp. The strongest peak of energy loss can lie far higher. Over 8 eV ε₁ often grazes zero, so the plasmon can be many eV wide, and another zero could have counted. Its energy hasn't been tested against measurement."], "values": {"unscreened_plasma_energy_of_free_electrons_eV": 4.18, "lowest_plasmon_eV": 11.98, "interband_onset_eV": null, "reflectance_percent": {"450 nm": 43, "550 nm": 50, "633 nm": 53, "650 nm": 51}, "permittivity_at_633_nm": {"ε1": -2.1, "ε2": 16}, "dip_in_reflectance": {"wavelength_nm": 690, "reflectance_percent": 49}, "interband_ε2": {"0.5 eV": 46, "0.75 eV": 39, "1 eV": 31, "1.25 eV": 26, "1.5 eV": 17, "2 eV": 15, "3 eV": 7.0, "5 eV": 7.7}, "plasmonic_quality_−ε1/ε2_at_633_nm": 0.13, "colour_CIELAB": {"L*": 76, "a*": 0, "b*": 9, "C*": 9}, "sunlight_absorbed_by_an_opaque_piece_percent": 44, "daylight_through_a_10_nm_film_percent": 35, "absorption_of_a_small_sphere_in_water_um2_per_um3": {"400 to 700 nm": 25, "700 to 1350 nm": 7.1}, "mean_interband_ε2_from_800_to_2500_nm": 32}, "structure": {"cell": {"a": 6.718}, "sites": [["Mg", "4a", 0, 0, 0], ["Zr", "4b", 0.5, 0.5, 0.5], ["Ag", "8c", 0.25, 0.25, 0.25]], "relaxed_in": "r²SCAN", "starting_structure": "a calculated one from the Alexandria database"}, "ground_state": {"method": "r²SCAN", "program": "dft", "energy_above_hull_meV_per_atom": 37, "magnetic_order": "none"}, "notes_on_the_results": {"notes": ["The mean ε₁ first rises through zero at 2.90 eV, but with an ε₂ of 7.0 that is too damped to count as a plasmon. The lowest zero that is sharp, or has little loss, is the plasmon at 11.98 eV.", "Up to 8 eV, the mean ε₂ of the transitions between bands has local peaks of 46 at 0.6 eV and 12 at 4.2 eV. It is already over 1 at 0.3 eV, the lowest energy that is looked at, so no onset is given. A clear window, in which it stays under 1 just above the plasmon, is looked for only where the plasmon lies under 5 eV.", "Between 0.5 and 5 eV, a small sphere of it in water absorbs with its most prominent peak at 3.32 eV, where its cross-section for each volume is 40 μm² per μm³ and ε is 0.60 + 6.2i. By 5 eV that cross-section has risen further, to 56. The sphere's plasmon needs ε₁ near −3.5 and a small ε₂."]}, "run_times": {"this_property": ["r²SCAN single point with independent-particle optics (4 atoms, 9×9×9 k-mesh, 59 bands, k·p interpolation between the k-points): 21 s on 4 vCPUs (AMD EPYC)."]}}